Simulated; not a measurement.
{"formula": "KAgZrTe3", "space_group": "P2_1/m", "property": "refractive index and optical absorption", "method": {"name": "r²SCAN+rVV10 by independent particles, moved to HSE06's gap, without excitons, local fields, phonons or spin–orbit coupling", "program": "dft", "known_error": "In our tests on 54 crystals with direct gaps over 1.2 eV, it missed the refractive index measured below the gap by 3% on average, while Abbe numbers were about a quarter too high, and absorption near the edge was often only half the measured."}, "notes": ["If p, d or f levels of Te form a band edge, spin–orbit coupling mixes them, which can brighten a weak or forbidden transition, though not one that parity forbids, and can shrink the spread between polarisations.", "The onsets share the error of HSE06's gap. In our tests on nine compounds of Cu with an early transition metal, HSE06 was usually too wide, by 0.3 eV on average, and in two such oxides of Ag it was within 0.25.", "The remaining notes are on the crystal's structure and ground state.", "The ground state's two gaps alone don't show whether spin–orbit coupling has inverted the bands.", "r²SCAN+rVV10 puts Cu's and Ag's filled d levels too high, so such a compound's gap is typically 0.6 to 1.1 eV too narrow, and can close.", "With spin–orbit coupling a gap in r²SCAN+rVV10 is usually too narrow, unless the bands are inverted, so it needn't be nearer the real one than the gap without."], "caution": "Some of these results are doubtful; see the notes after them.", "values": {"refractive_index_at_long_wavelengths": 3.14, "electronic_permittivity": 9.88, "refractive_index_at_589_nm": 3.66, "refractive_index_at_589_nm_by_polarisation": {"at 14° from a": 3.17, "along b": 3.4, "at 34° from c": 4.31}, "birefringence_at_long_wavelengths": 0.576, "birefringence_at_589_nm": 1.141, "abbe_number": null, "onset_of_direct_absorption_at_1_per_μm_eV": 0.9, "onset_above_band_gap_eV": 0.32, "onset_of_direct_absorption_at_10_per_μm_eV": 1.58, "direct_absorption_at_589_nm_per_μm": 12, "efficiency_of_an_ideal_solar_cell_0.5_μm_thick_by_direct_absorption_percent": 14.7}, "structure": {"cell": {"a": 8.611, "b": 4.209, "c": 10.765, "beta": 109.82}, "sites": [["K", "2e", 0.2405, 0.25, 0.2052], ["Ag", "2e", 0.4255, 0.25, 0.8999], ["Zr", "2e", 0.803, 0.25, 0.3317], ["Te", "2e", 0.4184, 0.25, 0.6407], ["Te", "2e", 0.7739, 0.25, 0.0603], ["Te", "2e", 0.9424, 0.25, 0.6268]], "relaxed_in": "r²SCAN+rVV10", "starting_structure": "a calculated one, made by putting other elements into a structure from the Materials Project or the Crystallography Open Database and relaxing it with the learned potential PET-OMat"}, "ground_state": {"method": "r²SCAN+rVV10", "program": "dft", "energy_above_hull_meV_per_atom": 0, "magnetic_order": "none"}, "notes_on_the_results": {"notes": ["Every transition is moved up by 0.32 eV, which makes the least direct gap 0.66 eV, as in HSE06. The band gap in HSE06 is 0.58 eV, and without phonons nothing is absorbed between the two.", "The transition across r²SCAN+rVV10's least direct gap, at Γ, is forbidden or nearly so: its Kane energy 2|p|²/m is under 0.01 eV. The first transition at that point whose mean Kane energy is 1 eV or more lies 0.81 eV higher.", "Some polarisation reaches 1 per μm at 0.82 eV, and at 1.31 eV all of them do, a spread of 0.49 eV. The first polarisation lies along b and the last at 25° from c, 90° apart.", "Up to 8 eV, the mean ε₂, smoothed by 0.1 eV, has peaks of 3.9 at 1.6 eV, 11 at 2.8 eV and 10 at 4.4 eV.", "Light of 589 nm lies above the direct gap, so the index there is the real part of a complex one, which we haven't tested and which can change fast with the wavelength. The mean index rises by 0.2976 from 656 to 486 nm, for an Abbe number of 8.9, which doesn't count, since the crystal absorbs at or near those wavelengths.", "Sunlight (AM1.5G) offers 63.4 mA/cm² above the band gap of 0.58 eV, of which a film 500 nm thick on a mirror, with no reflection at its front, absorbs 52.1 by direct transitions. With only the radiative loss of a perfect absorber with that gap, a film's efficiency would be 14.7%.", "Spin–orbit coupling, which is left out, narrows the least direct gap by 0.15 eV, and may move the onsets by as much."]}, "run_times": {"this_property": ["HSE06 single point with band energies, 3 runs (12 atoms, 50 k-points): from 29 s (bands at 5 k-points) to 44 s (bands at 10 k-points) on 16 vCPUs, summing to 1.8 min.", "HSE06 single point (12 atoms, 50 k-points): 26 s on 16 vCPUs (AMD EPYC).", "r²SCAN+rVV10 single point with independent-particle optics (12 atoms, 100 k-points, 50-point k-mesh for the optics, 163 bands, k·p interpolation between the k-points): 56 s on 16 vCPUs (Intel Xeon).", "r²SCAN+rVV10 single point with independent-particle optics (12 atoms, 100 k-points, 1 k-point for the optics, 27 empty bands): 47 s on 16 vCPUs (Intel Xeon).", "Together these used 64 vCPU-minutes."]}}